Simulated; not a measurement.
{"formula": "K2MnInBr6", "space_group": "P-1", "property": "relaxed structure and formation energy", "method": {"name": "r²SCAN+U+rVV10 (U = 1.7 eV on Mn)", "program": "dft", "known_error": "On oxides and halides with a U in our tests, it missed measured formation enthalpies by 0.03 eV per atom and volumes by 2% on average. Its competing phases and elements may have used any of our builds. Put on one zero, their energies agreed within 0.13 meV per atom in nine of ten, but about one magnetic run in fifty ended in another state."}, "notes": ["A learned potential took the relaxation's first steps, and DFT finished it. No distortion of lower symmetry was looked for, except any that an order of spins or orbitals brings, so the crystal may be unstable against one.", "The hull is built from a list of measured and predicted phases of these elements, in the same method. Most of those were relaxed by a learned potential and then loosely by DFT, which in a few left the potential's cell as it was.", "The energies of the metals with a U, and of O₂, F₂ and Cl₂, each have a shift that is fitted to measured formation enthalpies.", "A label such as K1 counts that element's sites, in the structure's order.", "The formation energy is relative to bcc K, Mn's fitted energy, fcc In and solid Br₂.", "Our list of phases has no other structure of this formula, so none was compared.", "Its gap is called direct or indirect in the zone of the magnetic cell, which is twice as large as the crystal's primitive cell and folds its bands.", "In our tests on five chlorides and bromides, the gap in r²SCAN with a U was up to 1.5 eV too narrow.", "r²SCAN+U+rVV10 can choose the wrong magnetic order, or give one to a crystal that really has none."], "caution": "Some of these results are doubtful; see the notes after them.", "values": {"formation_energy_eV_per_atom": -1.418, "energy_above_hull_meV_per_atom": 59, "band_gap_eV": 0.79, "gap_is_direct": true, "least_direct_gap_eV": 0.79, "density_g_per_cm3": 3.88, "volume_Å3_per_atom": 31.09, "magnetic_order": "antiferromagnetic", "kind_of_order_is_decided_in_this_method": false, "net_moment_μB_per_formula_unit": 0.0, "dimensions_of_bonding": 3, "is_polar": false, "nearest_neighbours_Å": {"Mn–Br": 2.54, "In–Br": 2.67, "K–Br": 3.14}, "neighbours": {"K1": "8 Br at 3.14 to 3.63 Å [1 more Br at 4.22 Å]", "K2 and K4": "8 Br at 3.21 to 3.99 Å [more Br from 4.25 Å]", "K3": "8 Br (7 at 3.17 to 3.43 and 1 at 4.05 Å) [1 more Br at 4.23 Å]", "Mn1 and Mn2": "6 Br at 2.54 to 3.15 Å [MnBr₆ octahedron, uneven bonds, angles 80 to 98°]", "In1 and In2": "6 Br at 3.08 to 3.20 Å [InBr₆ octahedron, angles 79 to 101°]", "In3 and In4": "6 Br at 2.67 to 2.76 Å [InBr₆ octahedron]", "Br1 and Br2": "1 Mn at 2.56 to 2.75 Å, 1 In at 2.76 to 3.08 Å and 2 K at 3.21 to 3.38 Å", "Br3": "1 Mn at 2.57 Å, 1 In at 3.17 Å and 3 K (1 at 3.29, 1 at 3.32 and 1 at 3.74 Å)", "Br4, Br9 and Br10": "1 Mn at 2.56 to 2.61 Å, 1 In at 3.11 to 3.20 Å and 3 K at 3.14 to 3.63 Å", "Br5 and Br6": "1 In at 2.67 to 2.70 Å, 1 Mn at 3.03 to 3.15 Å and 3 K at 3.28 to 3.65 Å", "Br7 and Br8": "1 In at 2.71 to 2.72 Å, 1 Mn at 2.82 to 2.95 Å and 3 K (2 at 3.25 to 3.54 and 1 at 3.99 to 4.05 Å)", "Br11": "1 Mn at 2.54 Å, 1 In at 3.13 Å and 2 K at 3.17 and 3.24 Å", "Br12": "1 In at 2.74 Å, 1 Mn at 2.82 Å (In–Br–Mn 148°) and 2 K at 3.23 and 3.33 Å"}, "lowest_mixture_of_other_formulas": [{"formula": "KInBr3", "space_group": "P-3", "share_of_atoms": 0.5, "formation_energy_eV_per_atom": -1.383, "structure_is_from": "the Materials Project"}, {"formula": "KMnBr3", "space_group": "Pnma", "share_of_atoms": 0.5, "formation_energy_eV_per_atom": -1.572, "structure_is_from": "the Materials Project"}], "energy_above_that_mixture_meV_per_atom": 59}, "structure": {"cell": {"a": 7.283, "b": 13.201, "c": 13.461, "alpha": 74.01, "beta": 89.45, "gamma": 88.53}, "sites": [["K", "2i", 0.0133, 0.164, 0.5793], ["K", "2i", 0.0377, 0.677, 0.0726], ["K", "2i", 0.4552, 0.4045, 0.3249], ["K", "2i", 0.4604, 0.9339, 0.8406], ["Mn", "2i", 0.0132, 0.7405, 0.7534], ["Mn", "2i", 0.458, 0.2557, 0.7463], ["In", "1a", 0, 0, 0], ["In", "1e", 0.5, 0.5, 0], ["In", "1f", 0.5, 0, 0.5], ["In", "1g", 0, 0.5, 0.5], ["Br", "2i", 0.1063, 0.1374, 0.1406], ["Br", "2i", 0.1105, 0.6374, 0.6078], ["Br", "2i", 0.1488, 0.4241, 0.1387], ["Br", "2i", 0.1718, 0.1443, 0.8], ["Br", "2i", 0.1851, 0.6181, 0.3361], ["Br", "2i", 0.2006, 0.9289, 0.6115], ["Br", "2i", 0.2968, 0.1652, 0.3834], ["Br", "2i", 0.3072, 0.3788, 0.5586], ["Br", "2i", 0.3249, 0.703, 0.8452], ["Br", "2i", 0.3462, 0.8538, 0.0979], ["Br", "2i", 0.3617, 0.3989, 0.8304], ["Br", "2i", 0.4162, 0.8801, 0.3701]], "relaxed_in": "r²SCAN+U+rVV10 (U = 1.7 eV on Mn)", "before_relaxation": {"source": "a calculated one from the Alexandria database", "space_group": "P2_1/c", "cell": {"a": 7.56, "b": 7.852, "c": 13.22, "beta": 124.68}, "sites": [["K", "4e", 0.2261, 0.0696, 0.7481], ["Mn", "2a", 0, 0, 0], ["In", "2d", 0.5, 0, 0.5], ["Br", "4e", 0.1453, 0.2159, 0.4568], ["Br", "4e", 0.2437, 0.6901, 0.4575], ["Br", "4e", 0.3226, 0.0146, 0.2371]]}}, "notes_on_the_results": {"notes": ["The lowest orders lie so close that the rougher and the final runs rank them differently, so the kind of order isn't decided.", "The crystal's relaxation began in space group P2_1/c with 20 atoms in the primitive cell, and didn't keep that symmetry.", "Through its 6 Br, each Mn shares corners with 6 In. Through its 6 Br, each In shares corners with 6 Mn. That count leaves out K.", "Against the structure on which the magnetic orders were first compared, the lowest one's relaxation strains the crystal by up to 3.2% and shifts atoms by up to 0.52 Å.", "Occupations of the d shells' natural orbitals, out of 1 for each spin, with U = 1.7 eV on Mn: Mn2, majority 1.00 × 3, 0.99 × 2 and minority 0.10, 0.09, 0.03 × 3; Mn1, majority 1.00 × 3, 0.99 × 2 and minority 0.10, 0.09, 0.03 × 3."]}, "run_times": {"relaxation_and_ground_state": ["The learned potential PET-OMat, first guess at the structure, which DFT may not use (20 atoms): 8 s on 4 vCPUs (AMD EPYC).", "r²SCAN+U+rVV10 single point, 15 runs (spin-polarised): from 10 s (20 atoms, 18 k-points) to 2.1 min (80 atoms, 8 k-points, light settings) on 16 vCPUs (Intel Xeon), summing to 11 min.", "r²SCAN+U+rVV10 search for the lowest filling of the orbitals (20 atoms, 4 k-points, spin-polarised, light settings): 39 s on 4 vCPUs (Intel Xeon).", "r²SCAN+U+rVV10 relaxation, 7 runs (spin-polarised): from 32 s (20 atoms, 36 k-points, 4 steps) to 17 min (80 atoms, 20 k-points, 14 steps) on 16 vCPUs (Intel Xeon), summing to 40 min.", "r²SCAN+U+rVV10 single point with band energies, 2 runs (80 atoms, 24 k-points, spin-polarised): 7.6 min (bands at 45 k-points) and 25 min (bands at 31 k-points) on 16 vCPUs (Intel Xeon).", "Together these used 22 vCPU-hours."]}}